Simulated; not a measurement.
{"formula": "La2Ir2Al", "space_group": "C2/c", "property": "orbital make-up of the electronic states", "method": {"name": "r²SCAN, with Löwdin's projections of the states", "program": "our DFT code", "known_error": "In our tests on 61 crystals, our DFT code and VASP agreed within 0.05 eV on a centre and 1 point on a share nine times in ten, but another choice of orbitals often changes a share by 10 to 60% of itself, and typically moves a centre by 0.1 eV, or by 0.3 for an early metal's d and 0.7 for a metal's p."}, "notes": ["Our DFT code projects the states on free atoms' orbitals, made orthogonal by Löwdin's method, and our own script averages over energy, so counts and shares are approximate.", "A shell's centre is the mean energy of the middle 80% of its filled states, over all its element's atoms, and its marks are the means around their 10% and 90% points. Its count includes its share of the bonds, so a formally empty shell has one too.", "Energies are from the Fermi level, and states are counted down to −12 eV, or −17 for La 5d and Al 3p. A shell may have gaps between its marks, so its centre is a mean and needn't be a level. Weight in a distant band can pull a mark far out, and the centre too.", "Densities of states are of both spins, and are converged to about 5%, except beside narrow peaks and in dips. Those at the Fermi level are averaged over about 0.1 eV, so beside a steep edge they take in its tail.", "The rest of the states lies in shells that aren't named, such as most elements' outer s, or in no orbital, as between the atoms. Most metals' empty p shells aren't projected on, so their neighbours' counts and shares take in part of that weight.", "The d shell of La is wide enough to take in part of the neighbours' states, so its weight in the filled states and at the Fermi level can be too high.", "The f shell of La is empty in the free atom, so its count is mixed in from other states, and its weight in the filled states and at the Fermi level depends much on the projection.", "These states are calculated without spin–orbit coupling, which would split Ir 5d."], "values": {"filled_shells": {"La 5d": {"electrons_per_atom": 2.1, "centre_eV": -2.65, "lower_mark_eV": -5.3, "upper_mark_eV": -0.4}, "La 4f": {"electrons_per_atom": 0.2, "centre_eV": -2.05, "lower_mark_eV": -3.7, "upper_mark_eV": -0.3}, "Ir 5d": {"electrons_per_atom": 8.1, "centre_eV": -2.63, "lower_mark_eV": -4.0, "upper_mark_eV": -1.2}, "Al 3p": {"electrons_per_atom": 2.0, "centre_eV": -2.8, "lower_mark_eV": -5.1, "upper_mark_eV": -0.4}}, "states_at_the_fermi_level_per_eV_per_atom": 0.42, "mean_states_per_eV_per_atom_in_ranges_from_the_fermi_level": {"−1.5 to 0 eV": 0.64, "−0.3 to 0 eV": 0.54, "0 to 0.3 eV": 0.55, "0 to 1.5 eV": 0.83}, "shares_at_the_fermi_level_percent": {"La 5d": 40, "Ir 5d": 24, "Al 3p": 18, "La 4f": 5, "the rest": 13}, "states_at_the_fermi_level_per_eV_per_atom_of_its_element": {"La 5d": 0.43, "La 4f": 0.057, "Ir 5d": 0.25, "Al 3p": 0.37}}, "structure": {"cell": {"a": 10.195, "b": 5.772, "c": 7.816, "beta": 103.38}, "sites": [["La", "8f", 0.1472, 0.1454, 0.1475], ["Ir", "8f", 0.1321, 0.3646, 0.5065], ["Al", "4e", 0, 0.613, 0.25]], "relaxed_in": "r²SCAN", "starting_structure": "a calculated one from the Alexandria database"}, "ground_state": {"method": "r²SCAN", "program": "our DFT code", "energy_above_hull_meV_per_atom": 0, "magnetic_order": "none"}, "notes_on_the_results": {"notes": ["Within 1.5 eV of the Fermi level the density of states, per eV and atom and averaged over about 0.1 eV, is highest (1.06) at +1.20 eV. Within 1.5 eV of the Fermi level it is lowest (0.42) at the Fermi level."]}, "run_times": {"this_property": ["Our DFT code, r²SCAN single point with density of states (10 atoms, 245 k-points, 1,521-point k-mesh for the density of states): 50 s on 16 vCPUs (AMD EPYC)."]}}